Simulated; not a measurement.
{"formula": "AgAuSe", "space_group": "Cc", "property": "relaxed structure and formation energy", "method": {"name": "r²SCAN+rVV10", "program": "our DFT code"}, "notes": ["A learned potential took the relaxation's first steps, and DFT finished it. No distortion of lower symmetry was looked for, except any that an order of spins or orbitals brings, so the crystal may be unstable against one.", "The values with spin–orbit coupling rest on a further run, with no atom moved. All the others leave it out. In our tests on six compounds, our DFT code and VASP differed by 0.01 eV per atom on average in the coupling's effect on the formation energy.", "The hull is built from a list of measured and predicted phases of these elements, in the same method. Most of those were relaxed by a learned potential and then loosely by DFT, which in a few left the potential's cell as it was.", "In our tests the cohesive energies of 22 transition metals missed by 0.4 eV per atom on average, and a compound carries its elements' errors in proportion.", "The formation energy is relative to fcc Ag, fcc Au and trigonal Se.", "r²SCAN+rVV10 puts Cu's and Ag's filled d levels too high, so such a compound's gap is typically 0.6 to 1.1 eV too narrow, and can close."], "caution": "Some of these results are doubtful; see the notes after them.", "values": {"formation_energy_eV_per_atom": -0.031, "energy_above_hull_meV_per_atom": 78, "cohesive_energy_eV_per_atom": 3.26, "band_gap_eV": 1.23, "gap_is_direct": false, "least_direct_gap_eV": 1.51, "density_g_per_cm3": 8.59, "volume_Å3_per_atom": 24.72, "magnetic_order": "none", "formation_energy_with_spin_orbit_eV_per_atom": -0.019, "band_gap_with_spin_orbit_eV": 1.15, "least_direct_gap_with_spin_orbit_eV": 1.44, "dimensions_of_bonding": 3, "is_polar": true, "nearest_neighbours_Å": {"Au–Se": 2.43, "Ag–Se": 2.56}, "neighbours": {"Ag": "2 Se at 2.56 and 2.58 Å and 3 Au (1 at 2.83, 1 at 2.86 and 1 at 2.97 Å)", "Au": "2 Se at 2.43 Å (174° apart) and 3 Ag (1 at 2.83, 1 at 2.86 and 1 at 2.97 Å)", "Se": "2 Au at 2.43 Å and 2 Ag at 2.56 and 2.58 Å"}, "shortest_distances_of_other_pairs_Å": {"Au–Au": 3.52}, "lowest_mixture_of_other_formulas": [{"formula": "Ag3AuSe2", "space_group": "I4_132", "share_of_atoms": 0.6, "formation_energy_eV_per_atom": -0.129, "structure_is_from": "the Materials Project"}, {"formula": "AuSe", "space_group": "C2/m", "share_of_atoms": 0.267, "formation_energy_eV_per_atom": -0.088, "structure_is_from": "the Materials Project"}, {"formula": "AgAu3", "space_group": "Pm-3m", "share_of_atoms": 0.133, "formation_energy_eV_per_atom": -0.059, "structure_is_from": "the Materials Project"}], "energy_above_that_mixture_meV_per_atom": 78}, "structure": {"cell": {"a": 8.427, "b": 5.039, "c": 7.043, "beta": 97.39}, "sites": [["Ag", "4a", 0, 0.2031, 0], ["Au", "4a", 0.198, 0.4975, 0.285], ["Se", "4a", 0.2122, 0.1683, 0.5394]], "relaxed_in": "r²SCAN+rVV10", "before_relaxation": {"source": "a calculated one from the Alexandria database", "space_group": "Cc", "cell": {"a": 8.505, "b": 5.093, "c": 7.459, "beta": 94.31}, "sites": [["Ag", "4a", 0, 0.1961, 0], ["Au", "4a", 0.1888, 0.499, 0.2688], ["Se", "4a", 0.2061, 0.1874, 0.5208]]}}, "notes_on_the_results": {"notes": ["Another structure of this formula, one from Alexandria in space group C2/m, lies 57 meV per atom below the crystal. That structure has a formation energy of −0.087 eV per atom and 21.9 Å³ per atom, and is listed with 6 atoms in its primitive cell. On its own mesh of k-points, that structure's gap is zero in r²SCAN+rVV10.", "No moments survive from a start with parallel spins.", "The band gap is indirect, from a point near k = (0.35, 0.16, 0.19) to a point near k = (0.03, 0.12, 0). The least direct gap lies at a point near k = (0.12, 0.12, 0). Here k is in the reciprocal axes of the conventional cell."], "on_the_method": {"known_error": "On compounds with a large volume per atom in our tests, it missed measured formation enthalpies by 0.06 eV per atom and volumes by 1.7% on average. Its competing phases and elements may have used any of our builds. Put on one zero, their energies agreed within 0.13 meV per atom in nine of ten, but about one magnetic run in fifty ended in another state."}}, "run_times": {"relaxation_and_ground_state": ["The learned potential PET-MAD, first guess at the structure, which DFT may not use (6 atoms): 14 s on 4 vCPUs (AMD EPYC).", "Our DFT code, r²SCAN+rVV10 single point, 3 runs (6 atoms): from 8 s (48 k-points) to 25 s (288 k-points) on 4 vCPUs (AMD EPYC), summing to 49 s.", "Our DFT code, r²SCAN+rVV10 relaxation (6 atoms, 64 k-points, 7 steps): 23 s on 4 vCPUs (AMD EPYC).", "Our DFT code, r²SCAN+rVV10 single point with band energies, 4 runs (6 atoms, 75 k-points): from 12 s (bands at 15 k-points) to 31 s (bands at 135 k-points) on 4 vCPUs (AMD EPYC), summing to 69 s.", "Our DFT code, r²SCAN+rVV10+SOC single point with band energies (6 atoms, 48 k-points, bands at 13 k-points): 10 s on 16 vCPUs (AMD EPYC).", "Together these used 13 vCPU-minutes."]}}